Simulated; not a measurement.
{"formula": "Ti12PdZn3", "space_group": "P4/mmm", "property": "relaxed structure and formation energy", "method": {"name": "r²SCAN", "program": "dft", "known_error": "On alloys and other crystals with few anions or none in our tests, it missed measured formation enthalpies by 0.05 eV per atom and volumes by 1.5% on average. Its competing phases and elements may have used any of our builds. Put on one zero, their energies agreed within 0.13 meV per atom in nine of ten, but about one magnetic run in fifty ended in another state."}, "notes": ["A learned potential took the relaxation's first steps, and DFT finished it. No distortion of lower symmetry was looked for, except any that an order of spins or orbitals brings, so the crystal may be unstable against one.", "The hull is built from a list of measured and predicted phases of these elements, in the same method. Most of those were relaxed by a learned potential and then loosely by DFT, which in a few left the potential's cell as it was.", "In our tests the cohesive energies of 22 transition metals missed by 0.4 eV per atom on average, and a compound carries its elements' errors in proportion.", "The states at the Fermi level are averaged over about 0.1 eV.", "A label such as Ti1 counts that element's sites, in the structure's order.", "The formation energy is relative to ω-Ti (lower in r²SCAN than its usual form), fcc Pd (ferromagnetic in r²SCAN, unlike the real metal; the moments lower that metal by about 10 meV per Pd atom) and hcp Zn.", "Our list of phases has no other structure of this formula, so none was compared.", "r²SCAN can give a metal moments that are too large, or that the real one lacks, and can choose the wrong order."], "caution": "Some of these results are doubtful; see the notes after them.", "structure": {"cell": {"a": 3.997, "c": 16.23}, "sites": [["Ti", "1a", 0, 0, 0], ["Ti", "1b", 0, 0, 0.5], ["Ti", "2g", 0, 0, 0.2527], ["Ti", "4i", 0, 0.5, 0.1278], ["Ti", "4i", 0, 0.5, 0.3762], ["Pd", "1c", 0.5, 0.5, 0], ["Zn", "1d", 0.5, 0.5, 0.5], ["Zn", "2h", 0.5, 0.5, 0.2516]], "relaxed_in": "r²SCAN", "before_relaxation": {"source": "a calculated one from the Alexandria database", "space_group": "P4/mmm", "cell": {"a": 3.999, "c": 16.237}, "sites": [["Ti", "1a", 0, 0, 0], ["Ti", "1b", 0, 0, 0.5], ["Ti", "2g", 0, 0, 0.2509], ["Ti", "4i", 0, 0.5, 0.128], ["Ti", "4i", 0, 0.5, 0.3761], ["Pd", "1c", 0.5, 0.5, 0], ["Zn", "1d", 0.5, 0.5, 0.5], ["Zn", "2h", 0.5, 0.5, 0.2515]]}}, "values": {"formation_energy_eV_per_atom": -0.13, "energy_above_hull_meV_per_atom": 58, "cohesive_energy_eV_per_atom": 4.18, "band_gap_eV": 0.0, "states_at_fermi_level_per_eV_per_atom": 0.92, "unenhanced_sommerfeld_coefficient_mJ_per_K2_per_mol_of_atoms": 2.17, "density_g_per_cm3": 5.61, "volume_Å3_per_atom": 16.21, "magnetic_order": "ferrimagnetic", "kind_of_order_is_decided_in_this_method": false, "net_moment_μB_per_formula_unit": 1.53, "dimensions_of_bonding": 3, "is_polar": false, "nearest_neighbours_Å": {"Ti–Pd": 2.83, "Ti–Ti": 2.83, "Ti–Zn": 2.83}, "neighbours": {"Ti1": "4 Pd at 2.83 Å and 8 Ti at 2.88 Å [cuboctahedron]", "Ti2, Ti3 and Ti5": "4 Zn at 2.83 to 2.84 Å and 8 Ti at 2.83 to 2.85 Å [cuboctahedron]", "Ti4": "8 Ti (4 at 2.83, 2 at 2.85 and 2 at 2.88 Å), 2 Zn at 2.83 Å and 2 Pd at 2.88 Å [cuboctahedron]", "Pd": "12 Ti (4 at 2.83 and 8 at 2.88 Å) [cuboctahedron]", "Zn1 and Zn2": "12 Ti at 2.83 to 2.84 Å [cuboctahedron]"}, "shortest_distances_of_other_pairs_Å": {"Pd–Pd": 4.0, "Zn–Zn": 4.0}, "lowest_mixture_of_other_formulas": [{"formula": "Ti8PdZn3", "space_group": "P4/mmm", "share_of_atoms": 0.75, "formation_energy_eV_per_atom": -0.251, "structure_is_by_analogy": true}, {"formula": "Ti", "share_of_atoms": 0.25}], "energy_above_that_mixture_meV_per_atom": 58}, "notes_on_the_results": {"notes": ["The magnetic order is undecided, since the lowest states are too close to rank with confidence.", "In its magnetic order, a distortion shifts atoms by up to 0.04 Å, which is averaged out in the structure that is given."]}, "run_times": {"relaxation_and_ground_state": ["The learned potential PET-MAD, first guess at the structure, which DFT may not use (16 atoms): 13 s on 4 vCPUs (AMD EPYC).", "r²SCAN single point, 2 runs (16 atoms): 21 s (196 k-points, light settings) and 35 s (32 k-points, spin-polarised) on 4 vCPUs.", "r²SCAN single point, 15 runs (spin-polarised): from 11 s (16 atoms, 196 k-points, light settings) to 3.8 min (16 atoms, 792 k-points) on 16 vCPUs, summing to 16 min.", "r²SCAN relaxation, 4 runs (16 atoms, spin-polarised): from 44 s (243 k-points, 5 steps) to 8.2 min (864 k-points, 5 steps) on 16 vCPUs, summing to 12 min.", "r²SCAN single point (16 atoms, 196 k-points, spin-polarised, light settings): 6.1 min on 16 vCPUs (Intel Xeon).", "r²SCAN single point with band energies (16 atoms, 792 k-points, bands at 186 k-points, spin-polarised): 4.6 min on 16 vCPUs (Intel Xeon).", "Together these used 10 vCPU-hours."]}}